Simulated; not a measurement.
{"material": "amorphous Si₀.₉Be₀.₁O₁.₉ on Si", "family": "amorphous insulators on silicon, germanium and other cubic channels", "design": {"channel": "Si", "host": "Si", "guest": "Be", "share": 0.1, "nitrogen": 0}, "what": "one periodic stack of amorphous Si₀.₉Be₀.₁O₁.₉ and Si(001), with two interfaces", "formula": "Be4O100Si128", "method": "A stack is periodic, with two abrupt interfaces on Si(001), and has no native oxide, interlayer, hydrogen or fixed charge. The insulator has just enough extra anions to take the electrons of the faces' cut bonds. The insulator was melted and quenched between the faces by the learned potential PET-MAD, with every mass set to 25 u, under restraints that keep the channel whole, its back bonds free of anions, the anions apart and the film unpolarised. Then r²SCAN relaxed it for up to about eight steps at one k-point, with the channel's inner planes held, and lined up the two sides by the potentials at their atoms. The insulator's edges are medians over 6 cells of the glass alone, which PET-MAD quenched and r²SCAN relaxed. They are from PBE0 with 1/ε∞ of exact exchange, in one snapshot of PET-MAD's zero-point and 300 K vibrations. The channel's edges are HSE06's at r²SCAN's lattice, with the valence edge raised as spin–orbit coupling raises r²SCAN's. The code is our DFT code, but for the channel's lattice and spin–orbit shift and the glass's ε∞, which are VASP's.", "check_against_measurements": {"summary": "This method failed its check, against internal photoemission from one group on 12 channels and photoemission from seven groups on silicon. Between channels, a change in the insulator's conduction edge over the channel's valence edge was 0.68 eV off (root mean square), where 0.5 was allowed and predicting no change gives 0.70. A change of insulator was 0.69 eV off for electrons, against 0.64, and 0.87 for holes, against 0.92. Without silica, both were about twice as far off as predicting no change. Against internal photoemission, the conduction edges of insulators other than silica lay 0.5 eV too low on silicon, on average, and 0.5 eV too high on germanium. Barriers for holes were 0.7 eV too high on average, and Al₂O₃'s and HfO₂'s on silicon 0.9 to 2.3 eV too high. Nine of the alloy channels weren't compared, SiGe among them. The channel's gap, which the barrier for electrons subtracts, is unchecked, as are the density, the permittivity and the bonds.", "properties": {}}, "caveats": ["The potential feels no long-range field, and it sets where the ions near the interface end up, and so the interface's dipole. Melting eight pairs again in r²SCAN moved their mean barriers by up to 0.7 eV, and the standard errors leave that out.", "A stack has a gap if r²SCAN gives it over 0.3 eV at its one k-point. The others are averaged in, and the mean is unsound if they are the majority.", "By our own rule, a cell is partly crystallised if its cations' strongest Bragg peak is over half a perfect crystal's. Glassy ones have 0.15 to 0.4 of it, and some lie between.", "The hybrid's gaps of these glasses can miss those of real films by about 2 eV either way. Silica's is 9.9 eV against a measured 8.9 (Afanas'ev and Stesmans, 2000)."], "against_photoemission": "This very pair wasn't compared. In the check's SiO₂ on Si, the insulator's conduction edge over the channel's valence edge is 0.11 eV below the median of 3 series of measurements (whose values span 0.2 eV), and the barrier for holes is 1.13 eV above the median of 5 series of measurements (whose values span 0.5 eV). This design may miss by another amount.", "this_stack": {"electron_barrier_ev": 3.366, "hole_barrier_ev": 5.034, "r2scan_gap_at_one_k_point_ev": 0.313}, "mean_of_all_stacks": {"electron_barrier_ev": 3.124, "hole_barrier_ev": 5.275, "percent_with_a_gap": 60.0}, "partly_crystallised": false, "strongest_bragg_peak_of_the_cations": 0.228, "mean_atom_of_the_channel_faces": {"bonds_to_insulator_anions": 2.0, "bonds_to_insulator_cations": 0.062, "bonds_along_the_face": 0.0, "share_with_under_four_bonds": 0.125}, "largest_force_left_ev_angstrom": 0.039, "quench_ps": 13.8, "structure_from_learned_potential": {"lattice_angstrom": [[10.88, 0.0, 0.0], [0.0, 10.88, 0.0], [0.0, 0.0, 32.195]], "sites_fractional": [["Si", 0.9956, 0.0189, 0.4203], ["Si", 0.2202, 0.2123, 0.415], ["Si", 0.0437, 0.5352, 0.4147], ["Si", 0.1783, 0.7657, 0.4509], ["Si", 0.541, 0.0255, 0.42], ["Si", 0.7244, 0.2483, 0.4196], ["Si", 0.4969, 0.5286, 0.4213], ["Si", 0.711, 0.7298, 0.4256], ["Si", 0.1302, 0.3742, 0.3778], ["Si", 0.3813, 0.1179, 0.3798], ["Si", 0.119, 0.8664, 0.3867], ["Si", 0.3614, 0.6453, 0.3817], ["Si", 0.6094, 0.3835, 0.3799], ["Si", 0.8653, 0.1351, 0.3785], ["Si", 0.6315, 0.8762, 0.378], ["Si", 0.87, 0.6281, 0.3853], ["Si", 0.9977, 0.2531, 0.3371], ["Si", 0.248, 0.9907, 0.3404], ["Si", 0.9986, 0.7473, 0.3406], ["Si", 0.2573, 0.5072, 0.3382], ["Si", 0.4968, 0.2501, 0.3373], ["Si", 0.7533, 0.001, 0.3364], ["Si", 0.4972, 0.751, 0.3381], ["Si", 0.7505, 0.4992, 0.3398], ["Si", 0.125, 0.125, 0.2957], ["Si", 0.375, 0.375, 0.2957], ["Si", 0.125, 0.625, 0.2957], ["Si", 0.375, 0.875, 0.2957], ["Si", 0.625, 0.125, 0.2957], ["Si", 0.875, 0.375, 0.2957], ["Si", 0.625, 0.625, 0.2957], ["Si", 0.875, 0.875, 0.2957], ["Si", 0.0, 0.0, 0.2534], ["Si", 0.25, 0.25, 0.2534], ["Si", 0.0, 0.5, 0.2534], ["Si", 0.25, 0.75, 0.2534], ["Si", 0.5, 0.0, 0.2534], ["Si", 0.75, 0.25, 0.2534], ["Si", 0.5, 0.5, 0.2534], ["Si", 0.75, 0.75, 0.2534], ["Si", 0.125, 0.375, 0.2112], ["Si", 0.375, 0.125, 0.2112], ["Si", 0.125, 0.875, 0.2112], ["Si", 0.375, 0.625, 0.2112], ["Si", 0.625, 0.375, 0.2112], ["Si", 0.875, 0.125, 0.2112], ["Si", 0.625, 0.875, 0.2112], ["Si", 0.875, 0.625, 0.2112], ["Si", 0.0, 0.25, 0.169], ["Si", 0.25, 0.0, 0.169], ["Si", 0.0, 0.75, 0.169], ["Si", 0.25, 0.5, 0.169], ["Si", 0.5, 0.25, 0.169], ["Si", 0.75, 0.0, 0.169], ["Si", 0.5, 0.75, 0.169], ["Si", 0.75, 0.5, 0.169], ["Si", 0.125, 0.125, 0.1267], ["Si", 0.375, 0.375, 0.1267], ["Si", 0.125, 0.625, 0.1267], ["Si", 0.375, 0.875, 0.1267], ["Si", 0.625, 0.125, 0.1267], ["Si", 0.875, 0.375, 0.1267], ["Si", 0.625, 0.625, 0.1267], ["Si", 0.875, 0.875, 0.1267], ["Si", 0.0037, 0.9938, 0.0842], ["Si", 0.2532, 0.2455, 0.0841], ["Si", 0.9985, 0.4956, 0.0841], ["Si", 0.2514, 0.7502, 0.0875], ["Si", 0.4967, 0.0049, 0.0853], ["Si", 0.7471, 0.2497, 0.0802], ["Si", 0.5108, 0.4882, 0.0878], ["Si", 0.757, 0.7518, 0.0819], ["Si", 0.1185, 0.3637, 0.0425], ["Si", 0.3858, 0.132, 0.0419], ["Si", 0.1329, 0.8681, 0.0428], ["Si", 0.3815, 0.6166, 0.0533], ["Si", 0.6176, 0.3775, 0.036], ["Si", 0.8915, 0.1269, 0.0402], ["Si", 0.6238, 0.8855, 0.0425], ["Si", 0.8882, 0.6235, 0.0389], ["Si", 0.0404, 0.2124, 0.993], ["Si", 0.2499, 0.0089, 0.0043], ["Si", 0.0491, 0.7139, 0.9987], ["Si", 0.2504, 0.5008, 0.0122], ["Si", 0.4711, 0.3619, 0.9783], ["Si", 0.7344, 0.0355, 0.0061], ["Si", 0.5184, 0.7214, 0.0118], ["Si", 0.7356, 0.5303, 0.9983], ["O", 0.141, 0.4103, 0.7309], ["Si", 0.0659, 0.9611, 0.6849], ["Si", 0.014, 0.7355, 0.8452], ["O", 0.2976, 0.9316, 0.9641], ["Si", 0.9012, 0.3166, 0.4906], ["Si", 0.6486, 0.4557, 0.9175], ["Si", 0.2871, 0.421, 0.7429], ["O", 0.2455, 0.4383, 0.5132], ["O", 0.3886, 0.5603, 0.8627], ["O", 0.2102, 0.992, 0.5873], ["O", 0.7597, 0.4994, 0.9488], ["O", 0.1555, 0.0312, 0.833], ["Si", 0.7406, 0.7439, 0.5196], ["O", 0.3714, 0.9756, 0.6662], ["O", 0.8819, 0.7071, 0.5284], ["O", 0.4372, 0.4647, 0.4621], ["Si", 0.3936, 0.9159, 0.4923], ["O", 0.0951, 0.198, 0.6093], ["Si", 0.5808, 0.8491, 0.81], ["O", 0.1143, 0.8488, 0.7136], ["O", 0.5246, 0.4642, 0.9458], ["Si", 0.3878, 0.1653, 0.7729], ["Si", 0.1327, 0.1074, 0.5717], ["Si", 0.3015, 0.1833, 0.5017], ["O", 0.5242, 0.6055, 0.7245], ["O", 0.6274, 0.5371, 0.8761], ["Si", 0.9462, 0.1038, 0.5046], ["Si", 0.3046, 0.0823, 0.6921], ["Si", 0.4776, 0.9905, 0.8828], ["O", 0.9623, 0.1203, 0.8707], ["O", 0.9149, 0.4729, 0.7129], ["O", 0.1439, 0.6169, 0.4405], ["O", 0.1017, 0.6111, 0.6825], ["O", 0.057, 0.8217, 0.5665], ["O", 0.7294, 0.6378, 0.7675], ["O", 0.3445, 0.3022, 0.7633], ["Si", 0.5527, 0.5871, 0.5618], ["O", 0.9794, 0.4361, 0.5042], ["O", 0.8329, 0.2048, 0.5212], ["O", 0.6818, 0.4278, 0.7346], ["O", 0.3126, 0.714, 0.7137], ["O", 0.0023, 0.2327, 0.9448], ["Si", 0.1652, 0.7109, 0.7146], ["Si", 0.0555, 0.4986, 0.8713], ["O", 0.2755, 0.3677, 0.6242], ["O", 0.0871, 0.4152, 0.5754], ["O", 0.1041, 0.4829, 0.8234], ["O", 0.6737, 0.3074, 0.9105], ["O", 0.6944, 0.8498, 0.5506], ["Si", 0.8743, 0.9877, 0.7499], ["O", 0.4302, 0.7335, 0.9723], ["O", 0.2103, 0.1939, 0.5408], ["Si", 0.5846, 0.9462, 0.5626], ["Si", 0.1493, 0.8617, 0.6033], ["Be", 0.3679, 0.6881, 0.6104], ["O", 0.5537, 0.4972, 0.8002], ["O", 0.3295, 0.4051, 0.9832], ["O", 0.3059, 0.8017, 0.4762], ["O", 0.4747, 0.8678, 0.9109], ["O", 0.6336, 0.0776, 0.5491], ["Si", 0.642, 0.3892, 0.6165], ["Si", 0.0589, 0.4736, 0.6948], ["O", 0.5176, 0.3528, 0.6413], ["Si", 0.175, 0.592, 0.7978], ["O", 0.6383, 0.6441, 0.998], ["Si", 0.6076, 0.0313, 0.7418], ["O", 0.1662, 0.5379, 0.9034], ["O", 0.7491, 0.0666, 0.752], ["O", 0.1204, 0.1029, 0.4212], ["O", 0.8395, 0.8432, 0.7452], ["Be", 0.146, 0.6574, 0.9355], ["O", 0.741, 0.7868, 0.4707], ["O", 0.1655, 0.6064, 0.9874], ["O", 0.6523, 0.6266, 0.5261], ["O", 0.1779, 0.2196, 0.8828], ["O", 0.3105, 0.0398, 0.4907], ["O", 0.6925, 0.1226, 0.9679], ["O", 0.4822, 0.231, 0.9538], ["Si", 0.0095, 0.0104, 0.839], ["O", 0.3598, 0.2123, 0.6781], ["O", 0.5323, 0.1425, 0.7643], ["O", 0.5674, 0.8987, 0.7626], ["O", 0.0114, 0.0592, 0.5461], ["O", 0.162, 0.7037, 0.8335], ["O", 0.0506, 0.3874, 0.6548], ["O", 0.4213, 0.2659, 0.512], ["Si", 0.0321, 0.2335, 0.8949], ["O", 0.9959, 0.8752, 0.8609], ["Si", 0.1097, 0.4717, 0.5302], ["O", 0.0498, 0.9036, 0.6394], ["O", 0.5823, 0.0848, 0.8978], ["O", 0.634, 0.528, 0.5998], ["Si", 0.44, 0.6767, 0.6894], ["O", 0.2979, 0.529, 0.7782], ["O", 0.7979, 0.3353, 0.4551], ["O", 0.9463, 0.0129, 0.7937], ["O", 0.5568, 0.9426, 0.6126], ["O", 0.5238, 0.7963, 0.6785], ["O", 0.5002, 0.9372, 0.458], ["O", 0.4097, 0.6077, 0.6476], ["Be", 0.7059, 0.1911, 0.5539], ["O", 0.0345, 0.7401, 0.9503], ["Si", 0.3805, 0.3489, 0.6594], ["O", 0.5238, 0.7184, 0.8236], ["O", 0.3577, 0.4387, 0.6994], ["Si", 0.7824, 0.4323, 0.6996], ["O", 0.3405, 0.0445, 0.8885], ["O", 0.0687, 0.8013, 0.4835], ["O", 0.1134, 0.6551, 0.758], ["O", 0.2499, 0.7648, 0.6155], ["Si", 0.5136, 0.9332, 0.6603], ["O", 0.4749, 0.4721, 0.543], ["O", 0.2528, 0.2561, 0.4612], ["Si", 0.3935, 0.4141, 0.5072], ["O", 0.9696, 0.6219, 0.8749], ["O", 0.6928, 0.2947, 0.5839], ["O", 0.9303, 0.0042, 0.4679], ["O", 0.9476, 0.0207, 0.708], ["O", 0.3525, 0.1589, 0.8215], ["O", 0.9874, 0.3709, 0.882], ["O", 0.3192, 0.0683, 0.7425], ["Si", 0.6092, 0.1879, 0.9314], ["Si", 0.5195, 0.5779, 0.8419], ["Si", 0.2546, 0.1176, 0.8559], ["Si", 0.8064, 0.7548, 0.7835], ["O", 0.2666, 0.7298, 0.916], ["O", 0.7513, 0.3965, 0.6542], ["O", 0.1604, 0.0749, 0.6833], ["O", 0.6344, 0.136, 0.437], ["O", 0.4601, 0.6913, 0.5747], ["O", 0.61, 0.6217, 0.4335], ["O", 0.5917, 0.0226, 0.6919], ["O", 0.4594, 0.9089, 0.5366], ["O", 0.0098, 0.2192, 0.4801], ["O", 0.1073, 0.6172, 0.5318], ["O", 0.5157, 0.955, 0.8367], ["O", 0.9316, 0.7134, 0.8047], ["Be", 0.2834, 0.613, 0.8862], ["Si", 0.6147, 0.5477, 0.7578], ["Si", 0.3626, 0.82, 0.9395], ["O", 0.145, 0.1072, 0.9896], ["Si", 0.1312, 0.3409, 0.6157], ["Si", 0.0259, 0.7395, 0.5275], ["O", 0.7279, 0.8327, 0.8178]]}, "structure_after_r2scan": {"lattice_angstrom": [[10.88, 0.0, 0.0], [0.0, 10.88, 0.0], [0.0, 0.0, 32.195]], "sites_fractional": [["Si", 0.9875, 0.0301, 0.4191], ["Si", 0.2143, 0.2201, 0.4143], ["Si", 0.0419, 0.5471, 0.4132], ["Si", 0.167, 0.7799, 0.451], ["Si", 0.5353, 0.0308, 0.4188], ["Si", 0.7166, 0.2547, 0.4171], ["Si", 0.4897, 0.5387, 0.4184], ["Si", 0.7051, 0.737, 0.4237], ["Si", 0.1289, 0.3829, 0.3768], ["Si", 0.3752, 0.123, 0.3797], ["Si", 0.1105, 0.8752, 0.3871], ["Si", 0.3529, 0.6593, 0.3809], ["Si", 0.6008, 0.3896, 0.3789], ["Si", 0.8601, 0.1438, 0.377], ["Si", 0.626, 0.8816, 0.3769], ["Si", 0.8634, 0.632, 0.3847], ["Si", 0.999, 0.256, 0.3365], ["Si", 0.2462, 0.9914, 0.3405], ["Si", 0.9991, 0.7487, 0.3406], ["Si", 0.2612, 0.512, 0.3375], ["Si", 0.4954, 0.2495, 0.3368], ["Si", 0.7532, 0.0021, 0.336], ["Si", 0.4973, 0.7506, 0.3371], ["Si", 0.7484, 0.4988, 0.3392], ["Si", 0.125, 0.125, 0.2957], ["Si", 0.375, 0.375, 0.2957], ["Si", 0.125, 0.625, 0.2957], ["Si", 0.375, 0.875, 0.2957], ["Si", 0.625, 0.125, 0.2957], ["Si", 0.875, 0.375, 0.2957], ["Si", 0.625, 0.625, 0.2957], ["Si", 0.875, 0.875, 0.2957], ["Si", 0.0, 0.0, 0.2534], ["Si", 0.25, 0.25, 0.2534], ["Si", 0.0, 0.5, 0.2534], ["Si", 0.25, 0.75, 0.2534], ["Si", 0.5, 0.0, 0.2534], ["Si", 0.75, 0.25, 0.2534], ["Si", 0.5, 0.5, 0.2534], ["Si", 0.75, 0.75, 0.2534], ["Si", 0.125, 0.375, 0.2112], ["Si", 0.375, 0.125, 0.2112], ["Si", 0.125, 0.875, 0.2112], ["Si", 0.375, 0.625, 0.2112], ["Si", 0.625, 0.375, 0.2112], ["Si", 0.875, 0.125, 0.2112], ["Si", 0.625, 0.875, 0.2112], ["Si", 0.875, 0.625, 0.2112], ["Si", 0.0, 0.25, 0.169], ["Si", 0.25, 0.0, 0.169], ["Si", 0.0, 0.75, 0.169], ["Si", 0.25, 0.5, 0.169], ["Si", 0.5, 0.25, 0.169], ["Si", 0.75, 0.0, 0.169], ["Si", 0.5, 0.75, 0.169], ["Si", 0.75, 0.5, 0.169], ["Si", 0.125, 0.125, 0.1267], ["Si", 0.375, 0.375, 0.1267], ["Si", 0.125, 0.625, 0.1267], ["Si", 0.375, 0.875, 0.1267], ["Si", 0.625, 0.125, 0.1267], ["Si", 0.875, 0.375, 0.1267], ["Si", 0.625, 0.625, 0.1267], ["Si", 0.875, 0.875, 0.1267], ["Si", 0.002, 0.9949, 0.0841], ["Si", 0.2569, 0.2418, 0.0837], ["Si", 0.9999, 0.4949, 0.0839], ["Si", 0.2509, 0.7509, 0.0873], ["Si", 0.4941, 0.0053, 0.0858], ["Si", 0.7453, 0.2523, 0.08], ["Si", 0.5095, 0.4903, 0.0873], ["Si", 0.7581, 0.7514, 0.082], ["Si", 0.1228, 0.3637, 0.043], ["Si", 0.3949, 0.1348, 0.0396], ["Si", 0.1334, 0.871, 0.0425], ["Si", 0.382, 0.6196, 0.0525], ["Si", 0.6184, 0.3826, 0.035], ["Si", 0.8893, 0.1291, 0.0396], ["Si", 0.622, 0.8854, 0.0436], ["Si", 0.8905, 0.6241, 0.0384], ["Si", 0.0423, 0.2154, 0.994], ["Si", 0.2507, 0.0122, 0.0047], ["Si", 0.0509, 0.7164, 0.9989], ["Si", 0.2527, 0.5016, 0.0117], ["Si", 0.4748, 0.3667, 0.9774], ["Si", 0.7228, 0.0451, 0.0074], ["Si", 0.5206, 0.7238, 0.0111], ["Si", 0.7363, 0.534, 0.9979], ["O", 0.1324, 0.4221, 0.7289], ["Si", 0.0555, 0.9776, 0.6847], ["Si", 0.0041, 0.7437, 0.8454], ["O", 0.295, 0.9346, 0.9634], ["Si", 0.8922, 0.3304, 0.4881], ["Si", 0.6518, 0.4603, 0.9167], ["Si", 0.2783, 0.4342, 0.7415], ["O", 0.2323, 0.4545, 0.5099], ["O", 0.3895, 0.5612, 0.8623], ["O", 0.1957, 0.0019, 0.5861], ["O", 0.7625, 0.5039, 0.948], ["O", 0.1489, 0.0345, 0.8361], ["Si", 0.7281, 0.7613, 0.5178], ["O", 0.3654, 0.9898, 0.664], ["O", 0.8667, 0.7164, 0.5277], ["O", 0.4283, 0.4778, 0.46], ["Si", 0.3872, 0.9286, 0.4916], ["O", 0.087, 0.2107, 0.6083], ["Si", 0.5725, 0.8578, 0.8097], ["O", 0.1044, 0.8632, 0.712], ["O", 0.5267, 0.4686, 0.944], ["Si", 0.3779, 0.1778, 0.7716], ["Si", 0.123, 0.1203, 0.5705], ["Si", 0.2963, 0.1975, 0.5009], ["O", 0.5115, 0.6192, 0.7239], ["O", 0.63, 0.5411, 0.8747], ["Si", 0.9367, 0.1189, 0.5032], ["Si", 0.2975, 0.0964, 0.6898], ["Si", 0.4739, 0.0002, 0.8822], ["O", 0.9561, 0.1301, 0.8723], ["O", 0.9069, 0.4888, 0.7099], ["O", 0.136, 0.6287, 0.441], ["O", 0.0966, 0.6253, 0.681], ["O", 0.0368, 0.8348, 0.5668], ["O", 0.7186, 0.6559, 0.7641], ["O", 0.3383, 0.3159, 0.7615], ["Si", 0.5324, 0.6098, 0.5606], ["O", 0.9684, 0.4514, 0.5015], ["O", 0.8231, 0.2205, 0.5194], ["O", 0.6738, 0.446, 0.7312], ["O", 0.3034, 0.7324, 0.7137], ["O", 0.0016, 0.2436, 0.9459], ["Si", 0.156, 0.7256, 0.7137], ["Si", 0.0524, 0.5069, 0.8712], ["O", 0.2665, 0.3814, 0.6219], ["O", 0.076, 0.4223, 0.5725], ["O", 0.097, 0.4956, 0.8226], ["O", 0.6774, 0.312, 0.9092], ["O", 0.6898, 0.8737, 0.5477], ["Si", 0.869, 0.0016, 0.7515], ["O", 0.4359, 0.7393, 0.9708], ["O", 0.2038, 0.204, 0.5398], ["Si", 0.5779, 0.9657, 0.5617], ["Si", 0.1296, 0.8757, 0.6032], ["Be", 0.3481, 0.7049, 0.6108], ["O", 0.5508, 0.5076, 0.7986], ["O", 0.3321, 0.4101, 0.9812], ["O", 0.2946, 0.8168, 0.4765], ["O", 0.4696, 0.8762, 0.9093], ["O", 0.6216, 0.0998, 0.5495], ["Si", 0.6305, 0.412, 0.6135], ["Si", 0.0518, 0.4882, 0.6929], ["O", 0.5081, 0.3704, 0.6386], ["Si", 0.1641, 0.6061, 0.7966], ["O", 0.6404, 0.6491, 0.9956], ["Si", 0.5988, 0.0402, 0.7422], ["O", 0.1657, 0.5412, 0.9028], ["O", 0.7402, 0.0745, 0.7529], ["O", 0.1149, 0.1105, 0.4217], ["O", 0.8415, 0.8558, 0.7465], ["Be", 0.1472, 0.6617, 0.9357], ["O", 0.7339, 0.798, 0.4686], ["O", 0.1662, 0.6069, 0.9869], ["O", 0.63, 0.6527, 0.5248], ["O", 0.1717, 0.2304, 0.8824], ["O", 0.3097, 0.0554, 0.489], ["O", 0.6935, 0.1223, 0.9656], ["O", 0.485, 0.2371, 0.9518], ["Si", 0.0017, 0.0202, 0.8408], ["O", 0.3534, 0.2257, 0.6754], ["O", 0.5227, 0.1518, 0.7641], ["O", 0.5583, 0.9064, 0.762], ["O", 0.001, 0.0753, 0.5448], ["O", 0.15, 0.7193, 0.8311], ["O", 0.0427, 0.4036, 0.6525], ["O", 0.4119, 0.2847, 0.5117], ["Si", 0.0272, 0.2435, 0.8961], ["O", 0.9803, 0.8833, 0.8604], ["Si", 0.0978, 0.4855, 0.5282], ["O", 0.0315, 0.9229, 0.639], ["O", 0.5834, 0.0912, 0.8955], ["O", 0.6174, 0.5512, 0.5977], ["Si", 0.4291, 0.6924, 0.6891], ["O", 0.2871, 0.5435, 0.7764], ["O", 0.7912, 0.3442, 0.4519], ["O", 0.9408, 0.0301, 0.7949], ["O", 0.5545, 0.9566, 0.6121], ["O", 0.5158, 0.8095, 0.6773], ["O", 0.4949, 0.9426, 0.4573], ["O", 0.3945, 0.6251, 0.6473], ["Be", 0.6966, 0.2124, 0.552], ["O", 0.0376, 0.745, 0.9503], ["Si", 0.3715, 0.3634, 0.6574], ["O", 0.5208, 0.7255, 0.8241], ["O", 0.3481, 0.4514, 0.6977], ["Si", 0.7739, 0.4518, 0.6964], ["O", 0.3404, 0.0613, 0.8883], ["O", 0.0562, 0.8121, 0.484], ["O", 0.1017, 0.6677, 0.7565], ["O", 0.2282, 0.7781, 0.6167], ["Si", 0.5077, 0.9468, 0.6594], ["O", 0.4567, 0.4949, 0.5413], ["O", 0.2463, 0.2678, 0.4602], ["Si", 0.3813, 0.4316, 0.5049], ["O", 0.9678, 0.6305, 0.8762], ["O", 0.6828, 0.321, 0.58], ["O", 0.9208, 0.0184, 0.4668], ["O", 0.9414, 0.039, 0.7097], ["O", 0.3372, 0.1692, 0.8195], ["O", 0.9829, 0.3798, 0.8817], ["O", 0.3107, 0.0829, 0.7402], ["Si", 0.6113, 0.1929, 0.9299], ["Si", 0.5201, 0.5834, 0.8417], ["Si", 0.248, 0.1271, 0.8564], ["Si", 0.7989, 0.7662, 0.7835], ["O", 0.27, 0.7293, 0.9161], ["O", 0.7409, 0.4215, 0.6508], ["O", 0.1531, 0.0882, 0.6812], ["O", 0.6298, 0.1413, 0.4358], ["O", 0.4378, 0.7111, 0.5746], ["O", 0.6056, 0.6277, 0.4322], ["O", 0.5843, 0.0339, 0.6921], ["O", 0.4531, 0.9256, 0.5361], ["O", 0.0021, 0.2336, 0.4788], ["O", 0.0934, 0.6302, 0.5331], ["O", 0.504, 0.9636, 0.8353], ["O", 0.9172, 0.7138, 0.8062], ["Be", 0.2903, 0.6076, 0.8895], ["Si", 0.606, 0.5623, 0.7561], ["Si", 0.3627, 0.8243, 0.9393], ["O", 0.1464, 0.1101, 0.9878], ["Si", 0.1224, 0.3541, 0.6137], ["Si", 0.0104, 0.751, 0.5275], ["O", 0.7202, 0.8463, 0.817]]}, "definitions": "The barrier for holes is the channel's valence edge less the insulator's, and that for electrons is the insulator's conduction edge less the channel's. By our own rule, the glass's valence edge passes over one filled level for every 20 anions, which in oxides usually puts it 0.2 to 0.7 eV under the highest, and with nitrogen can put it further. Its conduction edge passes over up to as many empty levels that are spread over fewer than ten atoms.", "run_times": ["r²SCAN and HSE06 on the channel's crystal in our DFT code (8 atoms): 26 s on 16 vCPUs (Intel Xeon).", "melt, quench and vibrations of the glass with PET-MAD, 6 runs (116 atoms): 2,391 to 2,605 s each on 4 vCPUs (AMD EPYC).", "r²SCAN relaxation of the glass in our DFT code, 6 runs (116 atoms): 122 to 390 s each on 16 vCPUs (AMD EPYC, Intel Xeon).", "levels of the glass in our DFT code, once with HSE06 and twice with dielectric-dependent PBE0, 6 runs (116 atoms): 245 to 318 s each on 16 vCPUs (AMD EPYC, Intel Xeon).", "melt and quench of the insulator on the channel with PET-MAD, 10 runs (232 atoms): 1,184 to 1,641 s each on 16 vCPUs (AMD EPYC).", "r²SCAN relaxation of the stack in our DFT code, 10 runs (232 atoms): 97 to 376 s each on 16 vCPUs (AMD EPYC, Intel Xeon)."]}